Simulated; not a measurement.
{"formula": "Cu2CdSiSe4", "space_group": "Pmn2_1", "property": "spin–orbit splittings at the band edges", "method": {"name": "r²SCAN with spin–orbit coupling", "program": "dft", "known_error": "In our tests on 11 semiconductors with no atom heavier than tellurium, r²SCAN's split-off energies were typically 5% under the measured ones (in Carrier and Wei, arXiv:cond-mat/0403409), while its gaps are usually too narrow, and its spin splittings have had only one test against measurement (Sakano et al., arXiv:1205.3005)."}, "notes": ["The bands, and so the gap, were made self-consistent with spin–orbit coupling, with no atom moved.", "The remaining notes are on the crystal's structure and ground state.", "r²SCAN puts Cu's and Ag's filled d levels too high, so such a compound's gap is typically 0.6 to 1.1 eV too narrow, and can close."], "caution": "Some of these results are doubtful; see the notes after them.", "values": {"r²SCAN_gap_without_the_coupling_eV": 0.8, "r²SCAN_gap_with_the_coupling_eV": 0.78, "valence_top_at": "Γ", "conduction_bottom_at": "Γ", "valence_spin_splitting_meV": 0, "valence_spin_splitting_coefficient_α_eV_Å": "under 0.05", "conduction_spin_splitting_meV": 0, "conduction_spin_splitting_coefficient_α_eV_Å": 0.08}, "structure": {"cell": {"a": 8.015, "b": 6.81, "c": 6.569}, "sites": [["Cu", "4b", 0.2522, 0.1757, 0], ["Cd", "2a", 0, 0.6513, 0.0053], ["Si", "2a", 0, 0.3217, 0.5074], ["Se", "2a", 0, 0.2924, 0.1577], ["Se", "2a", 0, 0.6473, 0.6004], ["Se", "4b", 0.2277, 0.1571, 0.635]], "relaxed_in": "r²SCAN", "starting_structure": "a calculated one from the Materials Project"}, "ground_state": {"method": "r²SCAN", "program": "dft", "energy_above_hull_meV_per_atom": 0, "magnetic_order": "none"}, "notes_on_the_results": {"notes": ["r²SCAN's gap with the coupling, 0.78 eV, is well under HSE06's with spin–orbit coupling, 1.55, which can make the spin splittings many times too large.", "Without the coupling, the valence edge at Γ has three levels within 154 meV. With it, the second pair of levels there lies 114 meV lower than the first, and the third 208 meV lower. The closest fit to one threefold level has a split-off energy of 112 meV. That doesn't count as a value, since without the coupling another level lies only 67 meV beyond them, and may be among those pairs.", "Without the coupling, the conduction edge isn't a threefold level that lies clear of the other bands, so it gets no split-off energy.", "Spins at the valence edge: the band's two branches lie within 1 meV of each other. Near Γ they have no splitting that is linear in k, or one with a coefficient under 0.05 eV Å.", "Spins at the conduction edge: the band's two branches lie within 1 meV of each other. Near Γ they part by 2αk, with a linear coefficient α of 0.08 eV Å along [1 0 0] and next to nothing across it. The spins keep mostly to one axis, along [0 1 0]. Their component along it makes up 94% of their squared length, with each direction of k weighted by its splitting squared."]}, "run_times": {"this_property": ["r²SCAN+SOC single point with band energies (16 atoms, 48 k-points, with a search for the band edges): 7.7 min on 16 vCPUs (AMD EPYC)."]}}